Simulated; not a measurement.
{"formula": "Sc2Rh3Si5", "space_group": "Ibam", "property": "electric field gradients and quadrupole couplings", "method": {"name": "r²SCAN", "program": "dft", "known_error": "In our tests on 74 crystals, 83 quadrupole couplings of various elements lay typically 10% from the measured ones, and within 25% four times in five, though small ones can be far off."}, "notes": ["The gradients are for atoms at rest. Vzz is the tensor's principal value of largest size. A coupling is the size of eQVzz/h, for the isotope's tabulated quadrupole moment Q (Stone, IAEA, INDC(NDS)-0833, 2021). A site's number counts its element's sites in the structure's order."], "caution": "The crystal's structure or ground state is in some doubt; see the notes after the results.", "values": {"sites": {"Sc": {"Vzz_1e21_V_per_m2": 1.25, "asymmetry": 0.05, "Vzz_axis": "at 51° to its shortest bond (to Si)", "isotope": "45Sc", "quadrupole_coupling_size_MHz": 6.67, "highest_NQR_line_MHz": 1.43}, "Rh1": {"Vzz_1e21_V_per_m2": -4.51, "asymmetry": 0.36}, "Rh2": {"Vzz_1e21_V_per_m2": -2.68, "asymmetry": 0.39}, "Si1": {"Vzz_1e21_V_per_m2": 2.25, "asymmetry": 0.6}, "Si2": {"Vzz_1e21_V_per_m2": 2.81, "asymmetry": 0.02}, "Si3": {"Vzz_1e21_V_per_m2": -3.95, "asymmetry": 0.39}}}, "structure": {"cell": {"a": 9.748, "b": 11.349, "c": 5.584}, "sites": [["Sc", "8j", 0.2278, 0.3669, 0], ["Rh", "4a", 0, 0, 0.25], ["Rh", "8j", 0.1106, 0.6409, 0], ["Si", "4b", 0.5, 0, 0.25], ["Si", "8g", 0, 0.2204, 0.25], ["Si", "8j", 0.1605, 0.1037, 0]], "relaxed_in": "r²SCAN", "starting_structure": "a calculated one from the Alexandria database"}, "ground_state": {"method": "r²SCAN", "program": "dft", "energy_above_hull_meV_per_atom": 20, "magnetic_order": "none"}, "notes_on_the_results": {"notes": ["Among the atoms of Sc, Vzz lies along 2 different directions.", "At Rh1, Rh2, Si1, Si2 and Si3, a coarser mesh of k-points may change the gradient by up to a quarter, or by 0.04 × 10²¹ V/m² where it is small.", "The remaining notes are on the crystal's structure and ground state.", "Another structure of this formula, one built by analogy with a form of Y₂Rh₃Si₅, in space group C2/c, lies 8 meV per atom below the crystal."]}, "run_times": {"this_property": ["r²SCAN single point with electric field gradients, 2 runs (20 atoms): 9 s (375 k-points) and 17 s (720 k-points) on 16 vCPUs (AMD EPYC)."]}}